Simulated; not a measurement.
{"property": "binding of a point defect to a dislocation", "host": "C", "host_structure": "diamond-cubic", "dislocation": "perfect 60° dislocation", "burgers_vector": "1/2⟨110⟩, 2.52 Å long", "line": "⟨110⟩", "glide_plane": "{111}", "form": "glide set, with a 5/7 ring and its core atoms paired along the line (rings as seen along the line)", "defect": "As in place of C", "series": ["Substitutes for C, and its vacancy, at the perfect 60° dislocation (glide set) in diamond, by defect", "As in place of C at the dislocations of diamond, by dislocation", "Substitutional As at the perfect 60° dislocation (glide set) in diamond-cubic elements, by host"], "definition": "The defect's energy in the perfect crystal less that at its best place found at the core, each over the same cell without it, so that a positive value means attraction. The defect is defined by the atoms added and removed, and may take any shape. The main value has the Fermi level at the middle of each method's own gap, and on each side the charge that HSE06 makes stable there, among those found. The cores' own bands keep their filling.", "cell": "A periodic cell of 576 atoms, 10.1 Å long along the line, has two straight dislocations of opposite sign. Each lies 12 Å from the nearest other, and the cell was strained to cancel its mean stress, except along the line. They were begun undissociated, and the cell is too small for widely split partials. One dislocation takes the defect.", "method": "Plane-wave PAW DFT in our DFT code, at 0 K, with no vibrations or spin–orbit coupling. Every run has a cutoff of 330 eV (the middle of its fade, and below the program's default for many elements) and Gaussian smearing of 0.01 eV. r²SCAN relaxed the structures, at its own lattice. The values in HSE06 and a dielectric-dependent r²SCAN hybrid (17.3% exact exchange, which is 1/ε∞ in r²SCAN) are single points on those. Each supercell's energy follows our DFT code's search for lower electronic states, magnetic ones included. The reference is a perfect supercell of 576 atoms with the same length along the line. Forces are under 0.02 eV/Å, at the k-point (¼, ¼, ¼). Charged cells have Kumagai and Oba's correction, with r²SCAN's static permittivity (a mean of 5.8), and the two cells are aligned by the potential at the atoms farthest from the cores. A charge counts only where our own test finds its carriers bound to the defect, and not spread through the cell or along a core. A carrier that only a hybrid's own relaxation would trap is missed.", "search": "At the core the learned potential PET-MAD made 79 relaxations, from unlike sites and from random leaps. At each charge of the main search another learned potential relaxed 58 starts. DFT relaxed 11 structures: the lowest of those and some sites picked for their strain or bonding, and at other charges its own lowest. The perfect crystal was searched likewise, with 3 in DFT.", "known_errors": "This kind of calculation missed its small check against measurements. In Si, r²SCAN binds neutral O 44% and neutral B 90% more strongly than measured, and neutral Au 53% more weakly, though measurements average over sites. A weaker check of sites, mostly against images of nitride alloys, passed with 9 of 10: in eight cases in GaN, AlN and diamond (four from one experiment) r²SCAN puts the solute on the observed side of the core, as its size alone would, and in GaN it picks the dislocation that gathers more Al, but not the one that gathers more Mg. Binding energies in other hosts, and the charge levels, are unchecked. In 15 repeats, a cell with 1.8 times the atoms changed r²SCAN's binding by 0.025 eV (3%) on average, and by up to 0.08 eV (20%) for a charged dopant in GaAs. In 5, a longer line changed it by 0.016 eV (1%) on average. In 29 random cases, two searches from different seeds, one twice as wide and neither with exchanges of atoms, gave main values within 0.05 eV in 25. For a vacancy and an interstitial in SiC they differed by 0.6 and 0.7 eV (19 and 66%). In 6 cases the energy at some charge differed by over 0.1 eV, so the other charges and the levels are less sure. On 67 bindings in 14 semiconductors, r²SCAN in VASP differed by 0.024 eV (2%) on average, and at most by 0.18 eV (43%), for Cu in InP. That leaves out five in which VASP ended in another spin state, and those in which it gave no value. In 58 tests of r²SCAN, PBEsol and RPBE on small cells, these settings gave forces within 0.5% of those at 600 eV with the default cores.", "charge": {"at_the_core": 0, "in_the_perfect_crystal": 1}, "binding_energy_eV": {"r²SCAN": 4.76, "HSE06": 4.53, "dielectric-dependent r²SCAN hybrid": 4.72}, "agreement": "All find attraction. They span 0.23 eV, or 5% of their mean size.", "by_charge": {"+1": {"r²SCAN at the core": "4 C at 1.80–1.93 Å, 0.0 μB", "r²SCAN in the perfect crystal": "4 C at 1.76 Å, 0.0 μB", "binding_eV": {"r²SCAN": 4.43, "HSE06": 4.41}}, "0": {"r²SCAN at the core": "4 C at 1.84–1.96 Å, 1.0 μB", "r²SCAN in the perfect crystal": "4 C at 1.76–1.77 Å, 1.0 μB", "binding_eV": {"r²SCAN": 6.79, "HSE06": 6.95}}, "−1": {"r²SCAN at the core": "4 C at 1.87–1.97 Å, 0.0 μB", "r²SCAN in the perfect crystal": "leaves electrons in a band"}, "−2": {"r²SCAN at the core": "4 C at 1.87–1.99 Å, 1.0 μB, but not stable while the clean core is neutral, so the core itself may hold these carriers", "r²SCAN in the perfect crystal": "not calculated"}}, "charge_levels": {"about": "Transitions between the charges that count, in eV above the perfect crystal's valence edge, so with no shallow, hydrogen-like ones. HSE06 has only the charges that r²SCAN makes stable, or nearly so, in or near its gap, at the core or in the crystal. The core's are given only within the window in which the clean core stays neutral, as judged by the clean array's bands and by opening a bond to trap two carriers. Here it's narrowed by a deeper trap, which separate runs found by relaxing a guest's charged form without the guest.", "r²SCAN": {"crystal's_gap": 4.38, "in_the_perfect_crystal": {"+1/0": 4.22}, "window": [0.06, 3.38], "at_the_core": {"+1/0": 1.86, "0/−1": 2.8}, "binding_eV_with_the_Fermi_level_at_the_window's_ends": [4.43, 6.53]}, "HSE06": {"crystal's_gap": 5.29, "in_the_perfect_crystal": {"+1/0": 5.06}, "window": [0.05, 4.2], "at_the_core": {"+1/0": 2.53, "0/−1": 3.45}, "binding_eV_with_the_Fermi_level_at_the_window's_ends": [4.41, 6.85]}}, "by_place": {"about": "r²SCAN's binding at each unlike place that it relaxed, with the charge +1 there and in the perfect crystal.", "columns": ["x from the core's middle (Å)", "y", "the clean site's volume (% over the crystal's)", "nearest atoms", "binding (eV)"], "rows": [[-0.4, -1.6, 23.7, "4 C at 1.80–1.93 Å", 4.43], [-0.4, -1.6, 22.0, "4 C at 1.80–1.94 Å", 4.34], [1.1, -1.2, 16.9, "4 C at 1.80–1.92 Å", 3.28], [-5.1, 7.0, -0.2, "4 C at 1.76–1.77 Å", -0.04, "between the dislocations"], [-1.4, 3.0, -11.4, "4 C at 1.71–1.76 Å", -2.51]]}, "structures_in_r²SCAN": {"about": "Of the main states. Atoms are given in Å from the guest, with z along the line, and at the core y normal to {111}. The crystal's nearest neighbours are 1.54 Å apart. A Löwdin charge depends on its basis, and suits only a comparison of the two places.", "clean_core": {"period_ang": 5.03, "in_5.03_ang_of_line": {"rings_of_3_4_5_or_7_atoms": {"5": 5, "7": 6}, "atoms_without_their_four_usual_neighbours": {}}, "shortest_and_longest_bonds_ang": {"C–C": [1.45, 1.84]}, "least_and_greatest_bond_angle_deg": [93, 139]}, "at_the_core": {"ang_from_the_core's_middle": 1.6, "side": "away from the extra half-plane (stretched)", "clean_site's_Voronoi_volume_percent_over_the_crystal's": 23.7, "clean_site's_neighbours": {"C": 4}, "electron's_potential_energy_at_the_clean_site_over_the_far_atoms'_eV": -0.64, "nearest_atoms": "4 C at 1.84–1.96 Å", "ang_off_its_site": 0.23, "host_atoms_that_moved_over_0.3_bonds": 0, "Lowdin_charge_e": 1.07, "moment_added_to_the_cell_muB": 1.0, "guest's_Hirshfeld_moment_muB": 0.1, "atoms": ["As 0.00 0.00 0.00", "C -1.10 0.38 1.43", "C -1.20 0.40 -1.42", "C -0.06 -1.90 0.14", "C 1.89 0.41 0.34", "C -0.41 -0.19 -2.52", "C -1.32 1.89 1.27", "C 2.46 -0.20 -0.94", "C 0.69 -2.33 -1.10", "C -0.19 -0.14 2.66", "C -1.40 1.93 -1.41"]}, "in_the_perfect_crystal": {"nearest_atoms": "4 C at 1.76 Å", "ang_off_its_site": 0.0, "host_atoms_that_moved_over_0.3_bonds": 0, "Lowdin_charge_e": 1.35, "moment_added_to_the_cell_muB": 0.0, "charge_correction_eV": 0.2, "atoms": ["As 0.00 0.00 0.00", "C 0.83 -0.59 1.44", "C 0.83 -0.59 -1.44", "C -1.66 -0.59 0.00", "C 0.00 1.76 0.00", "C 0.01 -0.01 2.57", "C 0.01 -0.01 -2.57", "C -2.24 -0.01 1.28", "C -2.24 -0.01 -1.28", "C -0.74 2.11 1.28", "C -0.74 2.11 -1.28", "C 1.48 2.11 0.00", "C 2.23 -0.01 1.30", "C 2.23 -0.01 -1.30", "C -1.50 -2.10 0.00", "C 0.75 -2.10 1.30", "C 0.75 -2.10 -1.30"]}}, "run_times": ["r²SCAN relaxation of the host alone in the dipole's cell, with a search for lower electronic states, in our DFT code (576 atoms): 324 s on 8 vCPUs (AMD EPYC).", "a search of a defect's sites and shapes, with the learned potential PET-MAD, 2 runs (576 atoms): 233 to 825 s each on 16 vCPUs (AMD EPYC, Intel Xeon).", "r²SCAN relaxation of the defect in the dipole's cell, with a search for lower electronic states, in our DFT code, 11 runs (576 atoms): 15 to 29 s each on one H100.", "relaxations with a learned potential, and not DFT, 8 runs (576 atoms): 7 to 32 s each on one shared H100.", "HSE06 single point of the defect in the dipole's cell, with a search for lower electronic states, in our DFT code, 4 runs (576 atoms): 24 to 89 s each on one H100.", "HSE06 single point of the host alone in the dipole's cell, with a search for lower electronic states, in our DFT code (576 atoms): 25 s on one H200.", "r²SCAN relaxation of carriers that the clean core traps, in the dipole's cell, with a search for lower electronic states, in our DFT code, 2 runs (576 atoms): 323 to 1,879 s each on 8 vCPUs (AMD EPYC).", "dielectric-dependent r²SCAN hybrid single point of the defect in the dipole's cell, with a search for lower electronic states, in our DFT code (576 atoms): 30 s on one H100.", "dielectric-dependent r²SCAN hybrid single point of the host alone in the dipole's cell, with a search for lower electronic states, in our DFT code (576 atoms): 32 s on one H200.", "r²SCAN relaxation of the host alone in the perfect supercell, with a search for lower electronic states, in our DFT code (576 atoms): 261 s on 8 vCPUs (AMD EPYC).", "r²SCAN relaxation of the defect in the perfect supercell, with a search for lower electronic states, in our DFT code, 3 runs (576 atoms): 305 to 657 s each on 8 vCPUs (AMD EPYC).", "HSE06 single point of the defect in the perfect supercell, with a search for lower electronic states, in our DFT code, 2 runs (576 atoms): 25 to 32 s each on one H200.", "HSE06 single point of the host alone in the perfect supercell, with a search for lower electronic states, in our DFT code (576 atoms): 25 s on one H200.", "dielectric-dependent r²SCAN hybrid single point of the defect in the perfect supercell, with a search for lower electronic states, in our DFT code (576 atoms): 36 s on one H200.", "dielectric-dependent r²SCAN hybrid single point of the host alone in the perfect supercell, with a search for lower electronic states, in our DFT code (576 atoms): 42 s on one H200."]}